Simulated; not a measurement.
{"material": "amorphous In₇₉Zn₁₁Zr₁₀ oxide", "nominal_atomic_percent": {"In": 31.66, "O": 59.92, "Zn": 4.41, "Zr": 4.01}, "how_its_cells_were_made": "The learned potential PET-MAD-S 1.6 cooled 6 melts of about 101 atoms (starting temperature 3100 to 3500 K) at 69 to 700 K/ps, with its pressure corrected to DFT's, to 45% of their starting temperature, and then to 300 K in a few ps. VASP, in r²SCAN+rVV10 without spin, then relaxed each glass's atoms and volume at 0 K. Springs kept the hot anions from pairing. So fast a quench leaves more disorder than a real glass has, and the composition may really crystallise or unmix.", "cell": "Number 2 of 6. One cell's values scatter about the glass's.", "atoms_in_the_cell": {"In": 32, "O": 61, "Zn": 5, "Zr": 4}, "structure": {"method": "A learned potential's quench, last relaxed in r²SCAN+rVV10 by our DFT code.", "cubic_cell_side_angstrom": 11.051, "positions_angstrom": {"In": [[3.47, 2.27, 1.71], [9.84, 7.06, 3.35], [10.33, 5.49, 6.16], [6.98, 8.87, 2.23], [1.19, 7.29, 0.59], [10.62, 10.67, 9.57], [4.25, 3.17, 4.92], [9.14, 5.25, 0.48], [10.18, 2.23, 5.89], [6.33, 3.48, 0.42], [2.0, 0.21, 4.16], [10.8, 2.61, 9.23], [2.42, 4.5, 7.2], [1.69, 8.0, 5.68], [9.07, 3.99, 3.38], [7.65, 7.96, 8.25], [3.75, 7.38, 8.98], [0.22, 2.07, 1.29], [6.93, 2.24, 6.68], [8.43, 0.9, 0.5], [4.3, 2.09, 9.09], [10.59, 10.13, 2.77], [5.85, 5.43, 2.86], [2.08, 1.26, 7.14], [1.35, 4.95, 3.45], [4.61, 10.15, 7.64], [5.63, 10.43, 10.79], [4.58, 6.77, 5.85], [2.44, 10.45, 10.62], [7.23, 8.51, 5.15], [9.26, 8.57, 0.24], [7.91, 1.1, 3.89]], "O": [[4.85, 3.8, 10.0], [2.11, 6.48, 2.24], [0.9, 9.12, 9.86], [4.09, 5.68, 7.65], [6.59, 9.73, 8.79], [3.37, 11.04, 5.92], [10.04, 10.61, 0.75], [0.34, 6.66, 4.67], [9.4, 8.84, 9.22], [3.5, 8.3, 7.06], [8.65, 5.8, 4.72], [1.93, 6.72, 9.71], [10.69, 8.24, 1.83], [0.99, 6.07, 7.27], [3.61, 1.57, 3.68], [0.87, 1.11, 10.48], [1.56, 2.99, 8.34], [10.41, 6.71, 10.61], [10.79, 3.95, 4.69], [1.02, 1.58, 5.42], [3.87, 0.88, 0.19], [5.99, 7.57, 3.66], [7.58, 9.97, 0.5], [0.66, 9.64, 4.67], [8.56, 0.83, 6.7], [6.61, 10.73, 3.25], [9.29, 6.39, 7.92], [1.05, 0.47, 2.35], [6.93, 4.19, 7.4], [5.8, 9.86, 5.87], [5.49, 4.95, 4.86], [8.3, 2.86, 4.97], [5.92, 6.91, 9.35], [9.09, 1.1, 9.53], [3.15, 0.41, 8.67], [9.09, 1.98, 2.26], [8.67, 8.77, 3.57], [9.91, 3.62, 7.51], [8.64, 9.02, 6.56], [9.71, 0.19, 4.41], [2.46, 8.9, 1.07], [7.86, 7.18, 0.99], [7.56, 4.52, 1.98], [2.66, 4.53, 5.06], [0.04, 0.38, 7.61], [5.91, 1.12, 8.11], [3.81, 2.8, 6.99], [4.75, 6.39, 1.45], [0.27, 8.67, 7.1], [5.9, 1.75, 4.95], [10.22, 3.4, 0.0], [6.57, 7.08, 6.56], [3.25, 7.38, 4.43], [6.51, 1.44, 0.09], [7.66, 4.59, 10.2], [1.71, 3.33, 2.03], [5.22, 8.88, 1.13], [3.64, 9.89, 3.35], [5.06, 3.51, 2.12], [10.31, 5.31, 2.27], [4.09, 9.35, 9.68]], "Zn": [[5.99, 7.13, 0.18], [7.72, 0.18, 8.4], [5.66, 5.02, 8.72], [7.18, 5.31, 5.85], [8.53, 4.63, 8.5]], "Zr": [[4.9, 10.97, 4.44], [0.15, 7.41, 8.72], [3.66, 7.98, 2.42], [10.19, 10.2, 6.21]]}}, "density": {"method": "The volume that VASP's r²SCAN+rVV10 gave after the learned potential's quench.", "known_error": "It was 4% from the measured density (root mean square) in 45 oxide glasses and dense films.", "g_per_cm3": 6.57}, "thermal_conductivity": {"method": "Calculated by the harmonic theory of Allen and Feldman, in r²SCAN+rVV10 without spin, by our plane-wave PAW DFT code. That relaxed the cell's atoms again at its volume, to 0.003 eV/Å, and found its force constants by perturbation theory, at 500 eV and Γ. They were interpolated to 4×4×4 wavevectors, with the long-ranged forces of the Born charges. A mode's diffusivity sums its couplings to the others by the heat flux, and we gave that sum's delta function a Gaussian's standard deviation of 0.96 meV, which is four spacings of the lower half of the modes. The modes have Bose–Einstein statistics, and the structure is frozen at every temperature. Anharmonicity, the long free paths of sound waves, any electrons' heat and a film's interfaces are left out.", "known_error": "It usually reads low, and it failed its check on films. For about 55 bulk oxide glasses at room temperature, it gave a median 0.8 of the measured value, and 0.65 to 1.1 for eight in ten. About a quarter of those were measured as diffusivities, which we multiplied by our own heat capacities. For 19 oxide and nitride films the median was 0.8 too, but that range was 0.5 to 1.6, and it predicted the changes between one laboratory's films no better than assuming none. In–Zn and In–Ga–Zn oxides read 0.45 to 0.75, and no oxide of Hf or Zr could be checked. Other temperatures are nearly unchecked, and the cold values can be much lower still, as Si₃N₄'s was at 100 K.", "at_300_k_w_per_m_k": 0.824, "along_x_y_and_z_at_300_k_w_per_m_k": [0.84, 0.771, 0.861], "by_temperature_w_per_m_k": {"100 K": 0.465, "150 K": 0.61, "200 K": 0.71, "250 K": 0.777, "300 K": 0.824, "400 K": 0.879, "500 K": 0.909, "600 K": 0.926}}, "dielectric_response": {"method": "Perturbation theory in r²SCAN+rVV10 by our DFT code, on a shifted 2×2×2 mesh, with the ions' part from the harmonic modes at Γ. One soft mode can dominate that part in a cell.", "known_error": "These weren't themselves checked against measurements. In 356 oxide cells both constants were a median 2% above those of a method in VASP, whose static constant erred by about 25% against measured oxides. That one was 1.6 to 1.8 times too high for five of nine films with much La or Zr, and only 0.4 to 0.6 of the four highest measured constants, those of Nb₂O₅, SrTa₂O₆, LaLuO₃ and a bismuth borate.", "electronic_dielectric_constant": 4.53, "static_dielectric_constant": 15.9, "mean_born_charges_e": {"In": 3.27, "O": -2.22, "Zn": 2.13, "Zr": 4.96}}, "notes_on_the_results": {"remarks": ["4 of the 6 melts showed Bragg peaks at first, and ended amorphous only when cooled again, faster."]}, "run_times": ["r²SCAN+rVV10 relaxation, perturbation theory with a field and Allen–Feldman sums in our DFT code (102 atoms): 709 s on 16 vCPUs (AMD EPYC)."]}